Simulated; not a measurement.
{"formula": "Tl2RuCl2F4", "space_group": "P-1", "property": "effective masses", "method": {"name": "r²SCAN without spin–orbit coupling or phonons, as the bare bands' conductivity masses, averaged over each edge's carriers at 300 K", "program": "The DFT code and BoltzTraP2 26.3.1"}, "notes": ["A carrier's mass is the harmonic mean over directions.", "The distance to the next band is the least at one k-point, among the states within 0.1 eV of the edge.", "Spin–orbit coupling on its heavy atoms can change the masses markedly.", "The moments are held in their order, which a real crystal may have lost at 300 K. Another order, even of nearly the same energy, can halve or double a heavy mass.", "Values are capped at 50 mₑ. A heavier mass is only rough, and the interpolation's noise can make it far too light.", "The magnetic cell is 4 times as large as the crystal's primitive cell. That folds the bands, so the next band can be the same one, brought from another wavevector.", "The remaining notes are on the crystal's structure and ground state.", "The crystal's structure is within 0.1 Å of space group C2/m.", "The magnetic orders were compared without spin–orbit coupling, which is strong on Ru, and can change which is lowest.", "r²SCAN can choose the wrong magnetic order, or give one to a crystal that really has none."], "caution": "Some of these results are doubtful; see the notes after them.", "structure": {"cell": {"a": 6.371, "b": 6.398, "c": 6.6, "alpha": 118.17, "beta": 117.45, "gamma": 91.73}, "sites": [["Tl", "2i", 0.2545, 0.7535, 0.4981], ["Ru", "1a", 0, 0, 0], ["Cl", "2i", 0.2643, 0.2613, 0.9985], ["F", "2i", 0.1131, 0.7331, 0.8467], ["F", "2i", 0.2659, 0.1002, 0.3671]], "relaxed_in": "r²SCAN", "starting_structure": "a calculated one from the Alexandria database"}, "values": {"electron_mass_mₑ": 20, "electron_masses_by_direction_mₑ": {"at 5° from [011]": 8.9, "at 6° from [110]": 42, "at 5° from [101]": "over 50"}, "electron_density_of_states_mass_mₑ": 13, "effective_density_of_conduction_states_at_300_K_per_cm3": 1.2e+21, "distance_to_the_next_conduction_band_of_its_spin_eV": 0.0, "hole_mass_mₑ": 14, "hole_masses_by_direction_mₑ": {"at 12° from [101]": 6.9, "at 6° from the normal to the ac plane": 19, "at 12° from [10−1]": "over 50"}, "hole_density_of_states_mass_mₑ": 8.4, "effective_density_of_valence_states_at_300_K_per_cm3": 6.1e+20, "distance_to_the_next_valence_band_of_its_spin_eV": 0.12}, "ground_state": {"method": "r²SCAN", "program": "dft", "energy_above_hull_meV_per_atom": 4, "magnetic_order": "antiferromagnetic"}, "notes_on_the_results": {"notes": ["Electrons: 8.88 mₑ at 5° from [011], 42.4 at 6° from [110] and 84 at 5° from [101], with a harmonic mean of 20.3. Their density-of-states mass, with all bands and valleys, is 13.0 mₑ. At the edge's own wavevector, the next band of its spin lies 0.03 eV higher. Among the states within 0.1 eV of the edge, that vertical distance falls to zero.", "Holes: 6.91 mₑ at 12° from [101], 18.7 at 6° from the normal to the ac plane and 56 at 12° from [10−1], with a harmonic mean of 13.9. Their density-of-states mass, with all bands and valleys, is 8.42 mₑ. At the edge's own wavevector, the next band of its spin lies 0.26 eV lower. Among the states within 0.1 eV of the edge, that vertical distance falls to about 0.12 eV.", "The gap of these bands, 0.50 eV, is well under HSE06's, 1.77, so their edges may be other states than the real ones, or have other shapes.", "The remaining notes are on the crystal's structure and ground state.", "The crystal's relaxation began in space group I4/mmm with 9 atoms in the primitive cell, and didn't keep that symmetry.", "The ground state's band edges weren't searched for again with spin–orbit coupling, so its gap with that may be too wide.", "Without a U, the gap in r²SCAN of a compound with moments on an open d shell can be several times too narrow."], "on_the_method": {"known_error": "We have no test on magnets or on bands as narrow as its electrons' and holes', whose masses depend strongly on the functional, and whose real carriers often hop as small polarons."}}, "run_times": {"this_property": ["r²SCAN single point with band energies, 5 runs (36 atoms, 60 k-points, spin-polarised): from 57 s (bands at 2 k-points) to 7.0 min (bands at 320 k-points) on 16 vCPUs, summing to 16 min.", "BoltzTraP2, band interpolation and Boltzmann transport (36 atoms, 12 bands, 244 irreducible k-points): 4 s on 4 vCPUs (AMD EPYC).", "Together these used 4.4 vCPU-hours."]}}